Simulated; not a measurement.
{"formula": "ZnGaON", "space_group": "Pmc2_1", "property": "large polarons", "method": {"name": "r²SCAN, by Fröhlich's model and Feynman's solution of it, from the band masses, the Born charges and the vibrations at Γ", "program": "dft", "known_error": "In our tests on six simple semiconductors and halides, the electrons' coupling lay within 20% of the value that follows from measurements in five (listed by Devreese, arXiv:cond-mat/0004497) and was half of it in CuCl (whose measured phonon we took from memory), and holes, edges of d or f bands and compounds of Pb, Bi or Po weren't tested."}, "notes": ["Masses are in electron masses, at the polar phonons' energy from each band edge, and α is the Fröhlich coupling. The model leaves out short-range forces, which can trap a carrier whatever its α.", "Here k is in the reciprocal vectors of the cell that is given.", "The remaining notes are on the crystal's structure and ground state.", "The gap of an oxide of Zn, Cd, In or tetravalent Sn in r²SCAN is often half the real one."], "caution": "Some of these results are doubtful; see the notes after them.", "structure": {"cell": {"a": 3.227, "b": 5.541, "c": 5.229}, "sites": [["Zn", "2a", 0, 0.175, 0], ["Ga", "2b", 0.5, 0.3482, 0.4839], ["O", "2a", 0, 0.1805, 0.6009], ["N", "2b", 0.5, 0.3368, 0.1234]], "relaxed_in": "r²SCAN", "starting_structure": "a calculated one from the Materials Project"}, "values": {"electron_frohlich_coupling": 0.591, "electron_polaron_binding_meV": 43, "electron_polaron_mass_m_e": 0.19, "hole_frohlich_coupling": 1.74, "hole_polaron_binding_meV": 128, "hole_polaron_mass_m_e": 1.6, "mean_longitudinal_polar_phonon_meV": 72}, "ground_state": {"method": "r²SCAN", "program": "dft", "energy_above_hull_meV_per_atom": 76, "magnetic_order": "none"}, "notes_on_the_results": {"notes": ["ε∞ is 5.06 and ε₀ is 10.4, and 1/ε∞ − 1/ε₀, as a mean over directions, is 0.102. The longitudinal polar modes that screen most lie between 63 and 91 meV.", "Electrons, at Γ: the conductivity mass is 0.17, and α uses ⟨√m⟩² = 0.17. Summed over the polar modes, α is 0.59, and with a mean phonon of 72 meV the length √(ħ/2mω) is 17.4 Å. The polaron is bound by 42.8 meV, and its mass is 0.19.", "Holes, at a point near k = (0, 0.24, 0): the conductivity mass is 0.98, and α uses ⟨√m⟩² = 1.5. Summed over the polar modes, α is 1.74, and with a mean phonon of 72 meV the length √(ħ/2mω) is 6.0 Å. The polaron is bound by 128 meV, and its mass is 1.6. With the band's anisotropy, the coupling is taken to add to the polaron's mass as α = 2.59 would in a round band. By direction and band, the masses run from about 0.39 to 8.3 or more, so one mass stands for them only roughly. At Γ the valence bands are within 0.04 eV of this edge, which a parabola with that conductivity mass wouldn't be, so the holes' values are rough.", "With so narrow a calculated gap, ε∞ and a light band's mass can be far off, and the polarons' values with them.", "The remaining notes are on the crystal's structure and ground state.", "The crystal lies 76 meV per atom above another structure of this formula, one from our own calculations in space group P3m1."]}, "run_times": {"this_property": ["r²SCAN DFPT Γ-point phonons, permittivity and Born charges with their ground state (8 atoms, 224 k-points, further k-points of its own for the field's response): 95 s on 4 vCPUs (Intel Xeon 6975P-C).", "r²SCAN single point with band energies, 3 runs (8 atoms, 224 k-points): from 8 s (bands at 1 k-point) to 15 s (bands at 99 k-points) on 4 vCPUs (Intel Xeon), summing to 35 s.", "Together these used 8.7 vCPU-minutes."]}}